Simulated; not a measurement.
{"formula": "ZnV2Se4", "space_group": "I4_1/amd", "property": "relaxed structure and formation energy", "method": {"name": "r²SCAN", "program": "dft", "known_error": "On magnetic metals in our tests, it missed measured formation enthalpies by 0.08 eV per atom and volumes by 2% on average. Its competing phases and elements may have used any of our builds. Put on one zero, their energies agreed within 0.13 meV per atom in nine of ten, but about one magnetic run in fifty ended in another state."}, "notes": ["A learned potential took the relaxation's first steps, and DFT finished it. No distortion of lower symmetry was looked for, except any that an order of spins or orbitals brings, so the crystal may be unstable against one.", "The hull is built from a list of measured and predicted phases of these elements, in the same method. Most of those were relaxed by a learned potential and then loosely by DFT, which in a few left the potential's cell as it was.", "In our tests the cohesive energies of 22 transition metals missed by 0.4 eV per atom on average, and a compound carries its elements' errors in proportion.", "The formation energy is relative to hcp Zn, bcc V and trigonal Se.", "Without a U, r²SCAN can turn an insulating sulfide or selenide with moments into a metal, as r²SCAN did GaV₄S₈ in our tests, though most such metals had no gap in HSE06 either.", "r²SCAN can give a metal moments that are too large, or that the real one lacks, and can choose the wrong order."], "caution": "Some of these results are doubtful; see the notes after them.", "values": {"formation_energy_eV_per_atom": -0.915, "energy_above_hull_meV_per_atom": 45, "cohesive_energy_eV_per_atom": 3.9, "band_gap_eV": 0.0, "states_at_fermi_level_per_eV_per_atom": 0.26, "unenhanced_sommerfeld_coefficient_mJ_per_K2_per_mol_of_atoms": 0.6, "density_g_per_cm3": 5.43, "volume_Å3_per_atom": 21.12, "magnetic_order": "ferromagnetic", "kind_of_order_is_decided_in_this_method": true, "net_moment_μB_per_formula_unit": 4.0, "dimensions_of_bonding": 3, "is_polar": false, "nearest_neighbours_Å": {"Zn–Se": 2.43, "V–Se": 2.56}, "neighbours": {"Zn": "4 Se at 2.43 Å [ZnSe₄ tetrahedron, angles 102 to 113°]", "V": "6 Se (4 at 2.56 and 2 at 2.58 Å) [VSe₆ octahedron, angles 86 to 94°]", "Se": "1 Zn at 2.43 Å and 3 V (2 at 2.56 and 1 at 2.58 Å)"}, "shortest_distances_of_other_pairs_Å": {"V–V": 3.67}, "lowest_mixture_of_other_formulas": [{"formula": "V5Se8", "space_group": "C2/m", "share_of_atoms": 0.464, "formation_energy_eV_per_atom": -0.98, "structure_is_from": "the Materials Project"}, {"formula": "ZnSe", "space_group": "F-43m", "share_of_atoms": 0.286, "formation_energy_eV_per_atom": -0.851, "structure_is_from": "the Materials Project"}, {"formula": "V3Se4", "space_group": "C2/m", "share_of_atoms": 0.25, "formation_energy_eV_per_atom": -1.047, "structure_is_from": "the Materials Project"}], "energy_above_that_mixture_meV_per_atom": 45}, "structure": {"origin_choice": 2, "cell": {"a": 7.349, "c": 10.952}, "sites": [["Zn", "4a", 0, 0.75, 0.125], ["V", "8d", 0, 0, 0.5], ["Se", "16h", 0, 0.0082, 0.2643]], "relaxed_in": "r²SCAN", "before_relaxation": {"source": "a guess, made by putting other elements into another crystal's structure, and relaxing or resizing it with learned potentials", "space_group": "Fd-3m", "origin_choice": 2, "cell": {"a": 10.601}, "sites": [["Zn", "8a", 0.125, 0.125, 0.125], ["V", "16d", 0.5, 0.5, 0.5], ["Se", "32e", 0.2578, 0.2578, 0.2578]]}}, "notes_on_the_results": {"notes": ["The states at the Fermi level are averaged over about 0.1 eV. Its bands overlap so little that this average may be what gives it most of them, so they and the Sommerfeld coefficient are only rough.", "The crystal's relaxation began in space group Fd-3m with 14 atoms in the primitive cell, and didn't keep that symmetry.", "Through its 4 Se, Zn shares corners with 12 V. Through its 6 Se, V shares edges with 6 V, and corners with 6 Zn.", "No other structure of this formula was found to lie lower.", "The starting structure's symmetry leaves electrons in a partly filled degenerate level, so strains that split it were tried too, and led to this state.", "It has no gap, as the valence and conduction bands overlap, by at least 0.19 eV."]}, "run_times": {"relaxation_and_ground_state": ["The learned potential PET-OMat, first guess at the structure, which DFT may not use (14 atoms): 12 s on 4 vCPUs (AMD EPYC).", "r²SCAN single point, 4 runs (14 atoms, spin-polarised): from 26 s (3×3×3 k-mesh) to 42 s (4×4×4 k-mesh, light settings) on 4 vCPUs (Intel Xeon), summing to 2.5 min.", "r²SCAN single point, 3 runs (14 atoms, spin-polarised): from 20 s (432 k-points) to 38 s (7×7×7 k-mesh) on 16 vCPUs, summing to 82 s.", "r²SCAN relaxation, 6 runs (spin-polarised): from 9 s (14 atoms, 5×5×5 k-mesh, 5 steps) to 41 s (28 atoms, 64 k-points, 6 steps) on 16 vCPUs (AMD EPYC), summing to 2.5 min.", "r²SCAN single point, 9 runs (14 atoms, light settings): from 11 s (6×6×6 k-mesh) to 50 s (4×4×4 k-mesh, spin-polarised) on 4 vCPUs (Intel Xeon), summing to 5.4 min.", "r²SCAN single point, 13 runs (spin-polarised): from 8 s (14 atoms, 144 k-points, light settings) to 2.2 min (28 atoms, 216 k-points) on 16 vCPUs, summing to 7.0 min.", "r²SCAN single point with band energies, 4 runs (14 atoms, 7×7×7 k-mesh, spin-polarised): from 17 s (bands at 24 k-points) to 36 s (bands at 250 k-points) on 16 vCPUs (AMD EPYC), summing to 96 s.", "Together these used 3.9 vCPU-hours."]}}